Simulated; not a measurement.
{"formula": "Ni", "space_group": "Fm-3m", "property": "relaxed structure and ground state", "method": {"name": "r²SCANh", "program": "dft", "in_general": "The crystal is relaxed with density functional theory in a plane-wave PAW code, using r²SCANh, a hybrid of r²SCAN with a tenth of exact exchange, with spin. DFT starts from a learned potential's guess (PET-MAD or PET-OMat) where that lies near the starting structure, and from the starting structure too where the guess goes far. A few collinear magnetic orders are tried wherever a moment survives, and the relaxation keeps the starting symmetry unless such an order lowers it. All this is at 0 K, for perfectly ordered crystals, without zero-point energy, spin–orbit coupling, a Hubbard U or long-range dispersion forces. Here r²SCAN relaxes each crystal first and searches its magnetic orders. r²SCANh then relaxes it again on a coarser k-mesh, and its energy is corrected to the usual mesh by the change that r²SCAN shows between the two. That leaves an error of about 2 meV per atom in an insulator, and up to 20 in a metal. Where both functionals give a crystal no moments and a gap of over 0.15 eV, and r²SCAN shows that the coarser mesh displaces its structure, that is corrected in the same way.", "caveats": ["In a magnetic alloy or element, r²SCANh has several states of the d orbitals, and one of lower symmetry may lie below this one. In our tests in HSE06 one did in four of eight such metals, by 0.04 to 0.21 eV per atom. Opposed spins can themselves lower the symmetry and reach such a state, so the difference between the two orders may be off by as much.", "Elemental Ni's magnetic order and energy are in doubt, since its d orbitals have several states. In our tests in HSE06, a ferromagnet of lower symmetry lay 0.05 eV per atom below the cubic one that was compared."]}, "notes": ["In a magnetic alloy or element, r²SCANh has several states of the d orbitals, and one of lower symmetry may lie below this one. In our tests in HSE06 one did in four of eight such metals, by 0.04 to 0.21 eV per atom. Opposed spins can themselves lower the symmetry and reach such a state, so the difference between the two orders may be off by as much.", "r²SCANh began from r²SCAN's result, and ran on a coarser k-mesh. Its energy is corrected to the usual mesh by the change that r²SCAN shows between the two, which in a metal leaves it uncertain by 5 to 20 meV per atom.", "Elemental Ni's magnetic order and energy are in doubt, since its d orbitals have several states. In our tests in HSE06, a ferromagnet of lower symmetry lay 0.05 eV per atom below the cubic one that was compared."], "structure": {"cell": {"a": 3.478}, "sites": [["Ni", "4a", 0, 0, 0]], "relaxed_in": "r²SCANh", "starting_structure": "a measured one from the Crystallography Open Database", "before_relaxation": {"space_group": "Fm-3m", "cell": {"a": 3.524}, "sites": [["Ni", "4a", 0, 0, 0]]}}, "values": {"volume_Å3_per_atom": 10.52, "density_g_per_cm3": 9.27, "formation_energy_eV_per_atom": 0.0, "band_gap_eV": 0.0, "magnetic_order": "ferromagnetic", "net_spin_moment_μB_per_formula_unit": 0.81, "largest_atomic_spin_moment_μB": 0.91}, "measured": ["Measured at 293 K: a = 3.524 Å (Suh et al., Journal of Materials Science, 1988; COD 9013024). The relaxed volume is 3.9% smaller."], "notes_on_the_results": {"notes": ["Relaxed Ni: space group Fm-3m, 1 atom in the primitive cell, 10.52 Å³ per atom, 9.27 g/cm³", "Neighbours: Ni has 12 Ni at 2.46 Å [cuboctahedron].", "Formation energy: 0.000 eV per atom, from ferromagnetic fcc Ni (space group Fm-3m).", "Magnetism: ferromagnetic, with a net moment of 0.81 μB per formula unit (μ₀M = 0.903 T). The moments within atomic spheres, whose radii are about 0.4 of each atom's shortest bond and so grow with it, are Ni 0.91 μB. r²SCAN searched the magnetic orders from seven collinear starts, and its best with opposed spins was then relaxed in r²SCANh too. In r²SCANh that lies 125 meV per Ni above parallel spins, give or take 20 on these k-meshes. In r²SCAN itself, the best order with opposed spins lies 92 meV per Ni above parallel spins.", "r²SCAN had relaxed the crystal to 10.52 Å³ per atom.", "Band gap (r²SCANh): none, so it is a metal."]}, "run_times": {"this_calculation": ["r²SCAN single point, 17 runs: from 1 s (1 atom, 9×9×9 k-mesh, spin-polarised) to 26 s (2 atoms, 10,976 k-points, spin-polarised) on 4 vCPUs, summing to 2.3 min.", "r²SCAN relaxation, 3 runs (spin-polarised): from 15 s (1 atom, 27×27×27 k-mesh, 4 steps) to 24 s (2 atoms, 4,000 k-points, 5 steps) on 4 vCPUs (Intel Xeon), summing to 55 s.", "r²SCAN relaxation (2 atoms, 10,976 k-points, spin-polarised, 5 steps): 27 s on 16 vCPUs (Intel Xeon).", "r²SCANh single point, 4 runs (spin-polarised): from 56 s (1 atom, 16×16×16 k-mesh) to 3.9 min (2 atoms, 2,048 k-points) on 16 vCPUs, summing to 8.2 min.", "r²SCANh relaxation, 2 runs (spin-polarised): 3.0 min (1 atom, 16×16×16 k-mesh, 3 steps) and 9.3 min (2 atoms, 2,048 k-points, 5 steps) on 16 vCPUs (Intel Xeon).", "Together these used 5.8 vCPU-hours."]}}